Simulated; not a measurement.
{"formula": "Ba2YPuO6", "space_group": "C2/m", "property": "magnetic ground state among collinear orders", "method": {"name": "r²SCAN", "program": "dft", "known_error": "On compounds of Ce, Yb and the actinides in our tests, it told rightly whether a magnet has a net moment or is an antiferromagnet in 29 of 41, and gave moments to 30 of 43 that have no magnetic order."}, "notes": ["The moments are spins alone, and a site's is that within a sphere whose radius is about 0.4 of its atom's shortest bond.", "A label such as O1 counts that element's sites, in the structure's order.", "The values with spin–orbit coupling rest on a further run, with no atom moved and the spins started along c. All the others leave it out. A small change in an actinide's spin doesn't show that the coupling matters little.", "A partly filled 5f shell has several states in r²SCAN, and a calculation can end in one that is up to 0.1 eV per atom above the lowest, with another gap and another ranking of the magnetic orders. An order of the 5f electrons can distort a crystal far more here than it really does: in our tests it strained a cubic one by 3.5%.", "The moments on plutonium are the spins alone, without the orbital moment, which opposes the spin and is usually as large or larger. The real moments on plutonium, and their order, may be quite different, or they may vanish.", "r²SCAN puts the filled 5f levels of plutonium too high and the empty ones too low, so the real gap may be much wider than r²SCAN's, as it was by 1.5 to 2 eV in our tests of three dioxides."], "caution": "Some of these results are doubtful; see the notes after them.", "values": {"magnetic_order": "antiferromagnetic", "kind_of_order_is_decided_in_this_method": true, "net_moment_μB_per_formula_unit": 0.0, "site_moments_μB": {"Pu": [2.74, -2.74], "O1": [0.03, -0.03]}, "with_spin_orbit": {"sizes_of_spin_moments_μB": {"Pu": 2.55}}, "without_it_on_the_same_k_points": {"sizes_of_spin_moments_μB": {"Pu": 2.74}}, "list_of_orders_from_another_structure_or_filling": [{"order": "the ground state's order (spins opposed in half of the Pu–Pu pairs at 6.11 Å and half at 6.13 Å)", "energy_meV_per_magnetic_atom": -405}, {"order": "spins opposed in all of the Pu–Pu pairs at 6.11 Å and half at 6.13 Å", "energy_meV_per_magnetic_atom": -283}, {"order": "spins opposed in none of the Pu–Pu pairs at 6.11 Å and all at 6.13 Å", "energy_meV_per_magnetic_atom": -196}, {"order": "parallel spins", "energy_meV_per_magnetic_atom": 0}]}, "structure": {"cell": {"a": 10.597, "b": 6.119, "c": 6.168, "beta": 125.54}, "sites": [["Ba", "4i", 0.25, 0, 0.7442], ["Y", "2a", 0, 0, 0], ["Pu", "2d", 0, 0.5, 0.5], ["O", "4i", 0.2572, 0, 0.1891], ["O", "8j", 0.0372, 0.2557, 0.294]], "relaxed_in": "r²SCAN", "starting_structure": "a calculated one from the Alexandria database"}, "ground_state": {"method": "r²SCAN", "program": "dft", "energy_above_hull_meV_per_atom": 0}, "notes_on_the_results": {"notes": ["By their coarse meshes of k-points, the list's energies can be several meV off.", "The crystal's relaxation began in space group I4/m with 10 atoms in the primitive cell, and didn't keep that symmetry.", "Spins are opposed in 2/5 of the Pu–Pu pairs at 6.12 Å and in all at 6.17 Å. The spins form alternating (001) layers, 5.0 Å apart. With its spins parallel, the net moment is 3.00 μB per formula unit, which counts the spin outside the spheres too.", "This is the lowest state found from seven collinear starts. The list's distances and energies, per Pu, are from rougher runs with fewer k-points, on the structure to which parallel spins first relaxed. With the two compared states relaxed and with the full k-points, this state lies 1.8 meV per Pu below parallel spins. The list leaves out the state without moments, which lies at +1535. In the list, the states at −196 and 0 are metals.", "Parallel spins gain 430 meV per Pu on leaving the crystal's symmetry, under which the electrons share a degenerate level's orbitals equally. That comes from filling some of those orbitals rather than others, together with the distortion, and mostly from the filling if the atoms hardly move. The comparison of the orders allows for it.", "Spin–orbit coupling, which the search of orders leaves out, splits an f shell's levels by itself, so the real crystal may gain nothing by distorting.", "The list is from before parallel spins gained 430 meV per Pu, so its differences hold much of that gain, and aren't couplings of the spins."]}}